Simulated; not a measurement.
{"formula": "Ru2TiSi", "space_group": "Fm-3m", "property": "relaxed structure and ground state", "method": {"name": "r²SCAN+D3", "program": "dft", "in_general": "The crystal is relaxed with density functional theory in a plane-wave PAW code, using r²SCAN+D3, with spin. That is r²SCAN, a meta-GGA functional, with the D3(BJ) correction for dispersion forces. DFT starts from a learned potential's guess (PET-MAD or PET-OMat) where that lies near the starting structure, and from the starting structure too where the guess goes far. A few collinear magnetic orders are tried wherever a moment survives, and the relaxation keeps the starting symmetry unless such an order lowers it. All this is at 0 K, for perfectly ordered crystals, without zero-point energy, spin–orbit coupling or a Hubbard U. D3 adds an attraction between pairs of atoms, whose strength goes by their elements and their numbers of neighbours. It is used with Becke–Johnson damping and without its three-body term. D4 has one, but its pair terms differ too, since they depend on charges and have other fitted numbers. In the binding between layers, chains or molecules, that difference outweighed the triples in about half of 38 crystals that we compared. For some elements the pairs' strength can change abruptly with the number of neighbours, which put steps of up to 75 meV per atom in the energies of their measured crystals as we scaled the cells. Such steps turned up with Cr, Mn, Fe, Co, Ni, Ge, Mo, Tc, Ru, Pd, In, Sn, W, Re, Tl and Pb, though seldom with some of them."}, "notes": ["The dispersion term of r²SCAN+D3 can change abruptly with an atom's number of neighbours. As we scaled measured crystals' cells, this put steps of up to 7 meV per atom in the energies of some with Ru. We didn't check this crystal or its elements' references for such a step. One could make its cell and energy wrong."], "values": {"volume_Å3_per_atom": 13.05, "density_g_per_cm3": 8.84, "formation_energy_eV_per_atom": -1.006, "band_gap_eV": 0.08, "least_direct_gap_eV": 0.72, "magnetic_order": "none"}, "structure": {"cell": {"a": 5.933}, "sites": [["Ru", "8c", 0.25, 0.25, 0.25], ["Ti", "4a", 0, 0, 0], ["Si", "4b", 0.5, 0.5, 0.5]], "relaxed_in": "r²SCAN+D3", "starting_structure": "a calculated one from the Materials Cloud three-dimensional crystals database, as copied in the data set Massive Atomic Diversity", "before_relaxation": {"space_group": "Fm-3m", "cell": {"a": 5.933}, "sites": [["Ru", "8c", 0.25, 0.25, 0.25], ["Ti", "4a", 0, 0, 0], ["Si", "4b", 0.5, 0.5, 0.5]]}}, "notes_on_the_results": {"notes": ["Relaxed Ru₂TiSi: space group Fm-3m, 4 atoms in the primitive cell, 13.05 Å³ per atom, 8.84 g/cm³", "Neighbours: Ru has 4 Ti at 2.57 Å, 4 Si at 2.57 Å and 6 Ru at 2.97 Å. Ti has 8 Ru at 2.57 Å and 6 Si at 2.97 Å. Si has 8 Ru at 2.57 Å and 6 Ti at 2.97 Å.", "Formation energy: −1.006 eV per atom, from hcp Ru (space group P6_3/mmc), ω-Ti (space group P6/mmm; r²SCAN+D3 puts this form 22 meV per atom lower than hcp Ti) and Si (space group Fd-3m).", "Magnetism: no moments. No lower state came from starting with parallel spins.", "Band gap (r²SCAN+D3): 0.08 eV, indirect, from Γ to X. The least direct gap is 0.72 eV, at Γ."]}, "run_times": {"this_calculation": ["The learned potential PET-MAD, first guess at the structure, which DFT may not use (4 atoms): 12 s on 4 vCPUs (Intel Xeon).", "r²SCAN+D3 single point, 5 runs (4 atoms): from 3 s (6×6×6 k-mesh, spin-polarised) to 4 s (9×9×9 k-mesh, spin-polarised, light settings) on 4 vCPUs (AMD EPYC), summing to 16 s.", "r²SCAN+D3 relaxation, 2 runs (4 atoms): 3 s (7×7×7 k-mesh, 5 steps) and 6 s (16×16×16 k-mesh, 4 steps) on 4 vCPUs (AMD EPYC).", "r²SCAN+D3 single point with band energies, 2 runs (4 atoms, 1,024 k-points): 3 s (bands at 5 k-points) and 4 s (bands at 145 k-points) on 4 vCPUs (AMD EPYC).", "s-dftd3, D3 dispersion energies at several volumes (4 atoms): 1 s on 4 vCPUs (AMD EPYC).", "Together these used 3.0 vCPU-minutes."]}}